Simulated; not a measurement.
{"formula": "Y2Co3Si5", "space_group": "Ibam", "property": "surface energy and work function", "of": {"face": "(1 1 0)", "terminations": ["Si, with 2 Co at 0.40 Å beneath it as cut", "Y, with 2 Si at 0.70 Å beneath it as cut"]}, "method": {"name": "r²SCAN on a slab", "program": "dft", "known_error": "In our r²SCAN tests on four faces of Fe and Ni, work functions were 0.25 to 1.0 eV too low, and Fe's mean surface energy matched measurement; other magnets' are untested."}, "notes": ["The slab was started in the crystal's magnetic order, and no other was tried at the face.", "The surface stress is rough: in our test on one face of a metal, it went from 0.8 to 1.9 N/m with the mesh and the thickness.", "The moments are sizes, for each element's outermost atoms, however deep those lie. Each is within a sphere whose radius is about 0.4 of its atom's shortest bond, so a change in that bond at the face changes the value by that alone.", "The cut breaks 19.7 Y–Si (2.82 to 3.07 Å), 14.8 Y–Co (2.97 to 3.23 Å), 12.3 Co–Si (2.26 to 2.56 Å) and 4.9 Si–Si (2.48 Å) bonds per nm², for the two new faces together.", "The slab's two sides differ, so its energy and stress are their means, and any pair of numbers is in the order of the terminations.", "The slab is bare and stoichiometric. A learned potential (PET-OMat) chose its cut and starting positions, from which r²SCAN relaxed it, with its middle held. A reconstruction may have been missed, and no other thickness was tried.", "The remaining notes are on the crystal's structure and ground state.", "r²SCAN can give a metal moments that are too large, or that the real one lacks, and can choose the wrong order."], "structure": {"cell": {"a": 9.453, "b": 11.221, "c": 5.534}, "sites": [["Y", "8j", 0.2344, 0.3666, 0], ["Co", "4a", 0, 0, 0.25], ["Co", "8j", 0.1089, 0.6376, 0], ["Si", "4b", 0.5, 0, 0.25], ["Si", "8g", 0, 0.2284, 0.25], ["Si", "8j", 0.1564, 0.1009, 0]], "relaxed_in": "r²SCAN", "starting_structure": "a calculated one from the Materials Project", "slab": {"atoms": 40, "thickness_A": 14.5, "surface_cell": {"a": 5.53, "b": 7.84, "gamma": 69.3}}}, "values": {"mean_surface_energy_J_per_m2": 1.94, "work_function_eV": [4.72, 3.49], "mean_tensile_surface_stress_averaged_over_directions_N_per_m": 1.2, "outer_atoms_move_out_from_slab_middle_A": [{"Si": 0.05}, {"Y": -0.14}], "moment_within_spheres_of_topmost_atoms_μB": [{"Co": 0.57}, {"Co": 0.08}], "their_moment_within_spheres_in_the_crystal_μB": [{"Co": 0.64}, {"Co": 0.03}]}, "ground_state": {"method": "r²SCAN", "program": "dft", "energy_above_hull_meV_per_atom": 0, "magnetic_order": "ferromagnetic"}, "notes_on_the_results": {"notes": ["Another cut of this face gives 1.95 J/m², as the mean of its two sides."]}, "run_times": {"this_property": ["The learned potential PET-OMat, first guess at the structure, which DFT may not use (20 atoms): 14 s on 4 vCPUs (AMD EPYC).", "The learned potential PET-OMat, screening and relaxations of candidate slabs, 4 runs: from 9 s (at most 96 atoms) to 6.5 min (at most 96 atoms, 12 faces) on 16 vCPUs (AMD EPYC), summing to 11 min.", "r²SCAN relaxation in a fixed cell, 5 runs (spin-polarised, cell with vacuum): from 72 s (40 atoms, 28 k-points, 4 steps) to 13 min (80 atoms, 20 k-points, 6 steps) on 16 vCPUs (AMD EPYC), summing to 30 min.", "r²SCAN single point, 8 runs (spin-polarised): from 82 s (20 atoms, 720 k-points) to 9.6 min (120 atoms, 24 k-points, cell with vacuum) on 16 vCPUs (AMD EPYC), summing to 35 min.", "Together these used 20 vCPU-hours.", "These runs were for 4 cuts of its faces together."]}}